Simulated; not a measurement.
{"material": "amorphous SiO₂/largely crystalline HfO₂ with an oxide layer of 75% Zr and 25% Nd", "family": "dipole layers between amorphous silica and largely crystalline hafnia", "design": {"dopant": "Zr", "codopant": "Nd", "share": 25}, "added_cations_1e14_per_cm2": {"Nd": 1.81, "Zr": 5.44}, "method": "Learned potentials made this structure. NEP89 quenched the two films, and PET-MAD relaxed them, and then, with every mass set to 25 u, melted the middle of the stack at 5000 K, held it at 3200 K for 4.5 ps, cooled it to 1400 K in 9 ps and then to 100 K, and relaxed it. r²SCAN in our DFT code at 500 eV (PAW, Γ point, dipole correction) then relaxed it for up to 12 steps, towards 0.12 eV/Å. Atoms tagged 0 stayed where the potentials put them, and those tagged 2 moved as one body. The undoped stacks' and crystalline oxides' values were calculated beforehand in our DFT code, with the same PAW files. A threshold shift is the vacuum step of a blank, which is the same stack with a layer of HfO₂, less this stack's. The learned potential is poor for open 4f shells, so it melted La in place of Nd, and only the DFT relaxation tells the two apart. There Nd is trivalent, with its 4f electrons held in the core, so their levels are left out of the gap.", "check_against_measurements": "This method missed its check: for six elements, differences between mean shifts were 0.32 V off, where 0.25 was allowed and predicting no change gives 0.44. That supports a large change's direction, and not its size. The other quantities are unchecked. No measured shift was compared for Nd. No measured shift was compared for Zr.", "limits": "There is no silicon channel, gate metal or fixed charge, and the layer was put at the interface by hand. The potentials have no explicit long-range electrostatics. PET-MAD's energies favour large dipoles more than r²SCAN's do, so it probably exaggerates differences between layers. The slab's free faces can set its gap. The melt's height is fixed by an assumed volume for each oxide, which the added thickness mostly repeats.", "note": "This is one small glass. Its step scatters from glass to glass by 0.6 to 1.2 V, depending on the layer, so only the mean of many is a prediction. A state's shares are as our DFT code divides it among the atoms, and another division would give other shares.", "caution": "Some of these results are doubtful; see the notes after them.", "zero_of_the_shifts": "The blank only adds HfO₂ to HfO₂, which should shift nothing, yet its vacuum step lies 0.26 ± 0.05 V from that of the stack with no layer, for an unknown cause. So the zero of these shifts is unsure by about that much, and those from the blank were mostly more negative than the measured ones. This layer's mean shift is negative from the blank and positive from the stack with no layer, so the calculation doesn't show which way it moves a threshold.", "threshold_shift_of_all_cells_V": {"mean": -0.208, "standard_error": 0.073, "cells": 128, "mean_from_the_stack_with_no_layer": 0.056}, "r2SCAN": {"vacuum_step_hafnia_less_silica_eV": -1.541, "slab_gap_eV": 4.036, "highest_filled_state_shares": {"O": 0.95, "Si": 0.0, "Hf": 0.04, "Zr": 0.01, "Nd": 0.0}, "lowest_empty_state_shares": {"O": 0.38, "Si": 0.01, "Hf": 0.16, "Zr": 0.4, "Nd": 0.05}, "threshold_shift_V": -0.236, "largest_force_left_eV_per_angstrom": 0.096, "dopants": {"Nd": {"effective_coordination_number": 5.16, "oxygen_bond_angstrom": 2.372, "share_of_its_oxygens_on_Si": 0.42, "share_of_its_oxygens_on_Hf": 0.67}, "Zr": {"effective_coordination_number": 5.45, "oxygen_bond_angstrom": 2.084, "share_of_its_oxygens_on_Si": 0.41, "share_of_its_oxygens_on_Hf": 0.66}}, "Si_O_Si_bridges": 39, "oxygens_on_one_Si": 18, "O_O_bonds": 0}, "structure_from_the_learned_potentials": {"cell_angstrom": [10.5, 10.5, 30.0], "elements": "O O Si O Si Si Si O O O O Si O O O O O O O Si O Si O Si O Si Si O O Si O Si O O O O O Si O O Si O Si Si O O Si O O O O Si Si O O O Si O Si O O O O O O O O Si O Si Si O O O O O Hf O O Hf Hf Hf O O Hf O O O O O Hf O O Hf Hf Hf Hf O O O O O Hf O Hf O O O Hf O O O O O O O Hf Hf Hf Hf Hf O Hf Hf O O O O O O Hf O O Hf O O O Hf O O Hf O O O Zr O Zr O Nd O O O O Zr O O O O O Zr Nd O Zr O O Zr O", "tags": "10101110010010010110101010010010010000111011101000000100111001110110001011212111111121122221121212111121122121122222111111212111111121111221111111111111111111111111111", "positions_angstrom": [[3.774, 1.395, 10.262], [4.858, 1.587, 7.897], [4.85, 6.688, 9.795], [4.294, 5.002, 6.975], [0.664, 3.266, 11.584], [1.734, 0.604, 12.59], [0.12, 7.242, 14.188], [9.667, 4.363, 6.38], [8.791, 8.791, 8.523], [1.376, 1.801, 11.559], [9.619, 6.216, 8.043], [8.195, 3.984, 7.001], [4.082, 5.462, 10.583], [8.882, 0.385, 5.429], [7.023, 5.058, 6.644], [10.024, 3.201, 10.444], [2.601, 3.229, 6.164], [1.859, 9.635, 11.88], [7.502, 2.587, 10.823], [2.325, 1.642, 6.265], [0.034, 3.436, 13.056], [7.65, 1.052, 6.274], [6.917, 0.431, 16.211], [9.894, 7.629, 8.78], [1.557, 8.072, 13.943], [5.708, 5.776, 7.232], [1.197, 8.036, 6.504], [5.592, 3.637, 16.786], [0.794, 8.129, 8.101], [0.125, 5.529, 6.949], [5.384, 7.714, 10.907], [8.999, 10.402, 8.529], [2.305, 1.253, 7.868], [0.397, 5.992, 15.15], [0.942, 1.291, 5.522], [7.701, 0.554, 7.826], [5.988, 5.991, 8.82], [3.509, 1.893, 8.775], [6.69, 0.064, 11.431], [8.114, 2.755, 15.364], [2.835, 5.443, 11.63], [0.524, 9.231, 5.651], [9.034, 6.664, 11.522], [2.528, 8.359, 12.64], [1.621, 4.506, 11.126], [8.339, 3.732, 8.597], [4.1, 4.653, 14.423], [3.242, 3.494, 8.784], [4.696, 9.592, 7.341], [5.389, 7.23, 6.571], [7.774, 2.646, 6.222], [4.857, 0.524, 6.639], [4.173, 8.086, 7.248], [8.435, 5.208, 10.981], [3.883, 7.493, 8.742], [3.593, 0.827, 5.656], [8.54, 3.762, 10.2], [10.0, 6.602, 12.826], [6.615, 4.646, 17.639], [1.544, 5.079, 7.609], [6.196, 0.616, 5.741], [2.449, 7.008, 11.774], [3.198, 0.93, 13.22], [9.956, 7.317, 10.357], [0.556, 6.672, 5.883], [9.004, 0.436, 10.07], [5.043, 3.343, 14.122], [10.387, 0.167, 6.008], [2.803, 8.039, 6.388], [2.924, 4.26, 7.379], [8.021, 1.02, 11.228], [10.269, 0.291, 7.619], [5.191, 2.76, 21.251], [8.598, 0.834, 21.836], [6.233, 4.53, 22.748], [4.054, 8.808, 13.101], [1.958, 6.277, 23.725], [5.133, 6.321, 21.317], [5.624, 4.809, 18.919], [1.633, 6.067, 20.028], [1.038, 4.69, 16.429], [5.73, 7.213, 15.891], [9.512, 0.518, 15.877], [8.594, 8.023, 21.76], [9.643, 1.028, 23.502], [2.404, 3.002, 17.963], [7.883, 3.795, 18.119], [6.231, 1.03, 22.755], [8.429, 2.778, 23.849], [3.288, 8.028, 23.686], [7.121, 6.282, 22.129], [5.695, 0.795, 13.895], [10.111, 4.571, 17.742], [1.958, 9.774, 23.728], [4.251, 8.039, 21.916], [7.122, 2.779, 22.13], [1.659, 2.757, 19.998], [8.427, 6.272, 23.845], [6.544, 8.589, 17.253], [10.28, 6.602, 19.625], [4.127, 8.6, 15.913], [2.514, 7.938, 19.71], [9.645, 4.528, 23.49], [3.582, 9.759, 18.33], [2.897, 1.06, 17.528], [3.284, 1.026, 23.676], [0.207, 2.77, 22.786], [8.136, 2.76, 20.422], [7.122, 9.78, 22.133], [8.629, 4.705, 21.798], [2.688, 6.337, 21.839], [8.427, 9.774, 23.855], [0.206, 6.276, 22.789], [0.205, 9.774, 22.798], [6.231, 8.03, 22.756], [0.918, 4.523, 24.562], [4.254, 4.52, 21.832], [4.204, 1.062, 21.831], [3.055, 7.912, 17.593], [9.104, 4.611, 19.742], [9.258, 2.551, 17.231], [3.17, 4.503, 19.977], [9.643, 8.028, 23.498], [8.87, 8.033, 19.51], [3.286, 4.53, 23.674], [1.346, 8.167, 16.782], [3.209, 1.207, 19.781], [2.729, 9.742, 21.801], [0.656, 0.51, 13.811], [0.57, 4.38, 20.526], [6.175, 2.149, 15.42], [5.149, 9.787, 21.178], [0.918, 1.028, 24.571], [9.331, 0.878, 19.951], [10.318, 9.43, 19.936], [6.672, 8.473, 14.458], [2.1, 5.816, 18.009], [1.957, 2.775, 23.723], [0.917, 8.023, 24.57], [7.62, 9.732, 20.078], [1.779, 9.939, 19.88], [2.736, 2.778, 21.867], [2.404, 0.243, 15.704], [10.311, 2.452, 18.985], [6.261, 8.729, 12.356], [0.308, 2.881, 15.849], [9.734, 1.988, 14.195], [9.082, 8.687, 17.591], [4.936, 2.045, 11.996], [4.589, 1.184, 16.433], [8.681, 1.188, 12.677], [7.779, 6.25, 20.0], [4.417, 6.465, 17.298], [3.883, 4.59, 17.958], [9.733, 8.451, 14.853], [0.821, 1.065, 20.731], [3.102, 4.475, 15.73], [4.98, 5.984, 14.503], [3.234, 4.729, 13.027], [4.159, 10.27, 14.744], [6.106, 10.481, 18.41], [1.126, 0.199, 17.941], [8.066, 9.321, 16.0], [7.844, 7.677, 11.923], [8.3, 1.057, 18.252], [0.65, 9.799, 15.938], [7.02, 5.892, 16.722]]}, "structure_after_r2SCAN": {"cell_angstrom": [10.5, 10.5, 30.0], "elements": "O O Si O Si Si Si O O O O Si O O O O O O O Si O Si O Si O Si Si O O Si O Si O O O O O Si O O Si O Si Si O O Si O O O O Si Si O O O Si O Si O O O O O O O O Si O Si Si O O O O O Hf O O Hf Hf Hf O O Hf O O O O O Hf O O Hf Hf Hf Hf O O O O O Hf O Hf O O O Hf O O O O O O O Hf Hf Hf Hf Hf O Hf Hf O O O O O O Hf O O Hf O O O Hf O O Hf O O O Zr O Zr O Nd O O O O Zr O O O O O Zr Nd O Zr O O Zr O", "tags": "10101110010010010110101010010010010000111011101000000100111001110110001011212111111121122221121212111121122121122222111111212111111121111221111111111111111111111111111", "positions_angstrom": [[3.807, 1.398, 10.25], [4.858, 1.587, 7.897], [4.874, 6.702, 9.779], [4.294, 5.002, 6.975], [0.744, 3.293, 11.472], [1.884, 0.64, 12.437], [0.282, 7.254, 14.089], [9.667, 4.363, 6.38], [8.791, 8.791, 8.523], [1.455, 1.832, 11.433], [9.619, 6.216, 8.043], [8.195, 3.984, 7.001], [4.165, 5.443, 10.552], [8.882, 0.385, 5.429], [7.023, 5.058, 6.644], [10.091, 3.224, 10.346], [2.601, 3.229, 6.164], [2.011, 9.67, 11.726], [7.571, 2.606, 10.835], [2.325, 1.642, 6.265], [0.108, 3.456, 12.937], [7.65, 1.052, 6.274], [7.084, 0.439, 16.058], [9.894, 7.629, 8.78], [1.688, 8.109, 13.805], [5.708, 5.776, 7.232], [1.197, 8.036, 6.504], [5.822, 3.645, 16.634], [0.794, 8.129, 8.101], [0.125, 5.529, 6.949], [5.44, 7.744, 10.852], [8.999, 10.402, 8.529], [2.305, 1.253, 7.868], [0.632, 6.005, 15.026], [0.942, 1.291, 5.522], [7.701, 0.554, 7.826], [5.988, 5.991, 8.82], [3.509, 1.893, 8.775], [6.727, 0.12, 11.334], [8.289, 2.764, 15.237], [2.9, 5.452, 11.566], [0.524, 9.231, 5.651], [9.103, 6.665, 11.498], [2.652, 8.396, 12.506], [1.675, 4.552, 11.04], [8.339, 3.732, 8.597], [4.278, 4.672, 14.269], [3.242, 3.494, 8.784], [4.696, 9.592, 7.341], [5.389, 7.23, 6.571], [7.774, 2.646, 6.222], [4.857, 0.524, 6.639], [4.173, 8.086, 7.248], [8.489, 5.212, 10.978], [3.883, 7.493, 8.742], [3.593, 0.827, 5.656], [8.597, 3.78, 10.183], [10.077, 6.593, 12.787], [6.831, 4.679, 17.47], [1.544, 5.079, 7.609], [6.196, 0.616, 5.741], [2.556, 7.031, 11.666], [3.343, 0.977, 13.08], [10.029, 7.317, 10.343], [0.556, 6.672, 5.883], [9.072, 0.452, 10.054], [5.225, 3.37, 13.933], [10.387, 0.167, 6.008], [2.803, 8.039, 6.388], [2.924, 4.26, 7.379], [8.091, 1.032, 11.202], [10.269, 0.291, 7.619], [5.45, 2.81, 21.052], [8.837, 0.88, 21.653], [6.486, 4.584, 22.56], [4.168, 8.84, 13.0], [2.212, 6.33, 23.537], [5.384, 6.373, 21.134], [5.835, 4.862, 18.74], [1.861, 6.101, 19.863], [1.263, 4.687, 16.286], [5.923, 7.225, 15.719], [9.702, 0.555, 15.769], [8.849, 8.077, 21.572], [9.897, 1.081, 23.315], [2.618, 3.025, 17.801], [8.109, 3.877, 17.988], [6.485, 1.083, 22.568], [8.683, 2.831, 23.662], [3.541, 8.082, 23.499], [7.374, 6.336, 21.942], [5.843, 0.8, 13.768], [10.342, 4.613, 17.599], [2.212, 9.827, 23.541], [4.511, 8.091, 21.738], [7.375, 2.832, 21.943], [1.879, 2.788, 19.829], [8.681, 6.326, 23.658], [6.81, 8.556, 17.12], [10.504, 6.653, 19.462], [4.35, 8.638, 15.771], [2.702, 7.98, 19.532], [9.899, 4.582, 23.302], [3.87, 9.785, 18.175], [3.115, 1.074, 17.395], [3.537, 1.08, 23.488], [0.46, 2.824, 22.599], [8.446, 2.829, 20.272], [7.375, 9.834, 21.946], [8.877, 4.787, 21.617], [2.943, 6.39, 21.656], [8.68, 9.828, 23.668], [0.459, 6.329, 22.602], [0.459, 9.827, 22.61], [6.484, 8.083, 22.569], [1.172, 4.577, 24.375], [4.506, 4.568, 21.646], [4.456, 1.116, 21.645], [3.269, 7.944, 17.44], [9.332, 4.718, 19.558], [9.446, 2.594, 17.085], [3.399, 4.542, 19.811], [9.897, 8.082, 23.311], [9.106, 8.099, 19.317], [3.539, 4.583, 23.487], [1.581, 8.157, 16.596], [3.425, 1.242, 19.608], [2.994, 9.787, 21.63], [0.817, 0.519, 13.668], [0.789, 4.41, 20.325], [6.359, 2.166, 15.266], [5.406, 9.842, 20.98], [1.172, 1.082, 24.384], [9.538, 0.924, 19.762], [10.537, 9.468, 19.794], [6.84, 8.518, 14.328], [2.326, 5.84, 17.853], [2.211, 2.829, 23.535], [1.17, 8.076, 24.382], [7.848, 9.768, 19.885], [1.985, 9.972, 19.756], [2.994, 2.822, 21.687], [2.568, 0.273, 15.579], [10.583, 2.415, 18.754], [6.35, 8.762, 12.271], [0.498, 2.905, 15.694], [9.906, 1.98, 14.083], [9.381, 8.798, 17.411], [5.104, 2.016, 11.897], [4.778, 1.218, 16.287], [8.752, 1.141, 12.649], [7.993, 6.326, 19.808], [4.635, 6.508, 17.148], [4.1, 4.619, 17.79], [9.905, 8.464, 14.75], [1.038, 1.107, 20.589], [3.343, 4.484, 15.615], [5.155, 6.01, 14.326], [3.296, 4.742, 12.962], [4.295, 10.308, 14.614], [6.306, 10.424, 18.22], [1.363, 0.166, 17.824], [8.263, 9.356, 15.845], [7.923, 7.702, 11.85], [8.422, 1.155, 18.115], [0.823, 9.803, 15.858], [7.222, 5.899, 16.513]]}, "notes_on_the_results": {"known_limit": "Where our DFT code holds a lanthanide's 4f shell in the core, it uses pslibrary's PAW files with an added f projector. That projector was set by agreement with VASP, so a repeat in VASP isn't wholly independent. "}, "run_times": ["melt and quench of 2 cells with the learned potential PET-MAD, 64 runs (167 atoms): 2,151 to 5,577 s each on 4 vCPUs (AMD EPYC, Intel Xeon).", "r²SCAN relaxation in our DFT code, 128 runs (167 atoms): 138 to 775 s each on 16 vCPUs (AMD EPYC, Intel Xeon).", "HSE06 single point in our DFT code, 4 runs (167 atoms): 468 to 963 s each on 16 vCPUs (AMD EPYC, Intel Xeon)."]}